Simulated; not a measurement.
{"formula": "Cu2Te2Se5", "space_group": "C2/m", "property": "Bader charges", "method": {"name": "r²SCAN+rVV10, with Bader's analysis of the density", "program": "our DFT code", "known_error": "In our tests on over 100 crystals, our DFT code's and VASP's mean charges of an element differed by 0.01 e in the median, and by about 0.3 e at most, in perchlorates, where our DFT code's match a calculation with all the electrons."}, "notes": ["Sites are numbered by element in the order of the structure's list, and are given only where an element's atoms differ by 0.05 e or more.", "A Bader charge is not an oxidation state: in a salt it's usually smaller, and in an alloy it also counts how the atoms share the space.", "Our own script averages the atoms' charges, and gives any maximum of the density on a bond between two like atoms of a non-metal or metalloid to those atoms.", "Electrons between the atoms, as in an electride, count as an atom's unless the density has a maximum there.", "The values leave out spin–orbit coupling.", "The remaining notes are on the crystal's structure and ground state.", "r²SCAN+rVV10 puts Cu's and Ag's filled d levels too high, so such a compound's gap is typically 0.6 to 1.1 eV too narrow, and can close."], "structure": {"cell": {"a": 17.774, "b": 4.037, "c": 6.422, "beta": 99.38}, "sites": [["Cu", "4i", 0.1286, 0, 0.8849], ["Te", "4i", 0.4232, 0, 0.6913], ["Se", "2a", 0, 0, 0], ["Se", "4i", 0.1525, 0, 0.5424], ["Se", "4i", 0.324, 0, 0.9368]], "relaxed_in": "r²SCAN+rVV10", "starting_structure": "a calculated one from the Alexandria database"}, "values": {"mean_charges_e": {"Cu": 0.44, "Te": 0.69, "Se": -0.45}, "charges_of_unlike_sites_e": {"Se1": -0.63, "Se2": -0.39, "Se3": -0.42}, "mean_basin_volumes_Å3": {"Cu": 14.7, "Te": 27.2, "Se": 28.7}}, "ground_state": {"method": "r²SCAN+rVV10", "program": "our DFT code", "energy_above_hull_meV_per_atom": 99, "magnetic_order": "none"}, "run_times": {"this_property": ["Our DFT code, r²SCAN+rVV10 single point with Bader charges (9 atoms, 392 k-points): 23 s on 16 vCPUs (AMD EPYC)."]}}